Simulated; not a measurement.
{"formula": "Rb3Ta(O2)4", "space_group": "I-42m", "property": "Pockels effect", "method": {"name": "r²SCAN perturbation theory for χ⁽²⁾, the Raman tensors, the Born charges and the vibrations at Γ, in a clamped cell at 0 K and at low optical frequency", "program": "The DFT code, with our own scripts for combining those by Veithen, Gonze and Ghosez's formula", "known_error": "In our tests on ten bulk crystals with gaps over 1.5 eV in r²SCAN, a main entry was typically 16% from the measured one and 0.6 to 1.3 times it, but three or four times off against films of AlN and GaN, and other entries were rougher."}, "notes": ["r is in Voigt's notation, with x, y and z along a, b and c. Symmetry gives the entries that aren't listed, and all change sign in the inverted crystal.", "Each largest value is over all polarisations of the light and directions of the field. The field's sense, which isn't given, is the one that makes r positive, and its parts' signs follow that.", "A field E changes the refractive index n by −n³rE/2.", "A direction in square brackets is a lattice vector's.", "The values leave out spin–orbit coupling.", "The remaining notes are on the crystal's structure and ground state.", "In a wide-gap oxide of Ti, V, Nb, Ta, Mo or W, the gap in r²SCAN is typically 0 to 15% below the measured edge of absorption, by our tests."], "values": {"largest_r_pm_per_V": 1.71, "largest_n3r_pm_per_V": 7.18, "largest_n3r_over_the_permittivity_along_the_field_pm_per_V": 0.63, "of_the_largest_r": {"light_polarised": "along [110]", "field": "along c", "electrons_part_pm_per_V": 0.38, "ions_part_pm_per_V": 1.34, "clamped_permittivity_along_the_field": 11.3, "vibrations_that_give_most": [{"frequency_cm-1": 41, "part_pm_per_V": 1.09, "kinetic_energy": "76% on Rb, 13% on Ta and 11% on O"}, {"frequency_cm-1": 100, "part_pm_per_V": 0.18, "kinetic_energy": "79% on Rb and 13% on Ta"}]}, "r_pm_per_V": {"r63": 1.71, "r41": 0.25}, "electrons_parts_pm_per_V": {"r63": 0.38, "r41": 0.37}, "ions_parts_pm_per_V": {"r63": 1.34, "r41": -0.12}, "refractive_indices_for_light_polarised": {"across c": 1.613, "along c": 1.625}}, "structure": {"cell": {"a": 7.096, "c": 7.977}, "sites": [["Rb", "2a", 0, 0, 0], ["Rb", "4d", 0, 0.5, 0.25], ["Ta", "2b", 0, 0, 0.5], ["O", "8i", 0.135, 0.135, 0.3153], ["O", "8i", 0.2045, 0.2045, 0.4809]], "relaxed_in": "r²SCAN", "starting_structure": "a calculated one from the Materials Project"}, "ground_state": {"method": "r²SCAN", "program": "dft", "energy_above_hull_meV_per_atom": 96, "magnetic_order": "none"}, "notes_on_the_results": {"notes": ["The electrons' response keeps r²SCAN's own gap, which is about 4.0 eV on its k-mesh, though a mesh can miss the band edges. The cell is clamped, as above its acoustic resonances, so the part that a piezoelectric strain adds is left out.", "An assumed error of 0.06 eV/Å² in the force constants could change the largest r by about 0.18 pm/V.", "The product n³r is largest for about the same light and field as r.", "The ratio of n³r to the clamped permittivity along the field is largest for about the same light and field as r."]}, "run_times": {"this_property": ["r²SCAN DFPT Raman tensors and χ⁽²⁾ with their ground state (12 atoms, 3×3×3 k-mesh, further k-points of its own for the field's response): 5 s on one H100 GPU.", "r²SCAN DFPT Γ-point phonons, permittivity and Born charges with their ground state (12 atoms, 75 k-points, further k-points of its own for the field's response): 15 s on 16 vCPUs (AMD EPYC).", "Together these used 4.0 vCPU-minutes and 5 s of an H100."]}}